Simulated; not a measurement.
{"formula": "ScMg2", "space_group": "P6/mmm", "property": "orbital make-up of the electronic states", "method": {"name": "r²SCAN, with Löwdin's projections of the states", "program": "our DFT code", "known_error": "In our tests on 61 crystals, our DFT code and VASP agreed within 0.05 eV on a centre and 1 point on a share nine times in ten, but another choice of orbitals often changes a share by 10 to 60% of itself, and typically moves a centre by 0.1 eV, or by 0.3 for an early metal's d and 0.7 for a metal's p."}, "notes": ["Our DFT code projects the states on free atoms' orbitals, made orthogonal by Löwdin's method, and our own script averages over energy, so counts and shares are approximate.", "A shell's centre is the mean energy of the middle 80% of its filled states, over all its element's atoms, and its marks are the means around their 10% and 90% points. Its count includes its share of the bonds, so a formally empty shell has one too.", "Energies are from the Fermi level, and states are counted down to −17 eV. A shell may have gaps between its marks, so its centre is a mean and needn't be a level. Weight in a distant band can pull a mark far out, and the centre too.", "Densities of states are of both spins, and are converged to about 5%, except beside narrow peaks and in dips. Those at the Fermi level are averaged over about 0.1 eV, so beside a steep edge they take in its tail.", "The d shell of Sc is wide enough to take in part of the neighbours' states, so its weight in the filled states and at the Fermi level can be too high."], "caution": "Some of these results are doubtful; see the notes after them.", "structure": {"cell": {"a": 5.051, "c": 3.177}, "sites": [["Sc", "1a", 0, 0, 0], ["Mg", "2d", "1/3", "2/3", 0.5]], "relaxed_in": "r²SCAN", "starting_structure": "a calculated one from the Alexandria database"}, "values": {"filled_shells": {"Sc 3d": {"electrons_per_atom": 2.1, "centre_eV": -0.94, "lower_mark_eV": -2.7, "upper_mark_eV": -0.1}}, "states_at_the_fermi_level_per_eV_per_atom": 0.86, "mean_states_per_eV_per_atom_in_ranges_from_the_fermi_level": {"−1.5 to 0 eV": 0.7, "−0.3 to 0 eV": 0.82, "0 to 0.3 eV": 0.83, "0 to 1.5 eV": 0.95}, "shares_at_the_fermi_level_percent": {"Sc 3d": 60, "the rest": 40}, "states_at_the_fermi_level_per_eV_per_atom_of_its_element": {"Sc 3d": 1.54}}, "ground_state": {"method": "r²SCAN", "program": "our DFT code", "energy_above_hull_meV_per_atom": 26, "magnetic_order": "ferromagnetic", "kind_of_order_is_decided_in_this_method": false}, "notes_on_the_results": {"notes": ["Within 1.5 eV of the Fermi level the density of states, per eV and atom and averaged over about 0.1 eV, is highest (1.46) at +1.45 eV. Within 1.5 eV of the Fermi level it is lowest (0.48) at −1.10 eV.", "The rest of the states lies in shells that aren't named, such as most elements' outer s, or in no orbital, as between the atoms. At the Fermi level it is so large that the named shells are a poor description. Most metals' empty p shells aren't projected on, so their neighbours' counts and shares take in part of that weight.", "The remaining notes are on the crystal's structure and ground state.", "Another structure of this formula, one built by analogy in space group I4/mmm, lies 19 meV per atom below the crystal.", "The magnetic order is undecided, since the lowest states are too close to rank with confidence. DFT often gives a metal weak moments that the real one lacks, so this one's may not be real."]}, "run_times": {"this_property": ["Our DFT code, r²SCAN single point with density of states (3 atoms, 704 k-points, 4,725-point k-mesh for the density of states, spin-polarised): 44 s on 4 vCPUs (Intel Xeon)."]}}